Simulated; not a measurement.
{"formula": "Ta3VMo4", "space_group": "P4/mmm", "property": "relaxed structure and formation energy", "method": {"name": "r²SCAN", "program": "dft", "known_error": "On alloys and other crystals with few anions or none in our tests, it missed measured formation enthalpies by 0.05 eV per atom and volumes by 1.5% on average. Its competing phases and elements may have used any of our builds. Put on one zero, their energies agreed within 0.13 meV per atom in nine of ten, but about one magnetic run in fifty ended in another state."}, "notes": ["A learned potential took the relaxation's first steps, and DFT finished it. No distortion of lower symmetry was looked for, except any that an order of spins or orbitals brings, so the crystal may be unstable against one.", "The values with spin–orbit coupling rest on a further run, with no atom moved. All the others leave it out.", "The hull is built from a list of measured and predicted phases of these elements, in the same method. Most of those were relaxed by a learned potential and then loosely by DFT, which in a few left the potential's cell as it was.", "In our tests the cohesive energies of 22 transition metals missed by 0.4 eV per atom on average, and a compound carries its elements' errors in proportion.", "The states at the Fermi level are averaged over about 0.1 eV.", "A label such as Ta1 counts that element's sites, in the structure's order.", "The formation energy is relative to bcc Ta, bcc V and bcc Mo.", "Our list of phases has no other structure of this formula, so none was compared."], "structure": {"cell": {"a": 3.182, "c": 12.708}, "sites": [["Ta", "1a", 0, 0, 0], ["Ta", "2g", 0, 0, 0.2543], ["V", "1b", 0, 0, 0.5], ["Mo", "2h", 0.5, 0.5, 0.1277], ["Mo", "2h", 0.5, 0.5, 0.3825]], "relaxed_in": "r²SCAN", "before_relaxation": {"source": "a calculated one from the Alexandria database", "space_group": "P4/mmm", "cell": {"a": 3.198, "c": 12.766}, "sites": [["Ta", "1a", 0, 0, 0], ["Ta", "2g", 0, 0, 0.2545], ["V", "1b", 0, 0, 0.5], ["Mo", "2h", 0.5, 0.5, 0.1278], ["Mo", "2h", 0.5, 0.5, 0.3826]]}}, "values": {"formation_energy_eV_per_atom": -0.16, "energy_above_hull_meV_per_atom": 34, "cohesive_energy_eV_per_atom": 6.54, "band_gap_eV": 0.0, "states_at_fermi_level_per_eV_per_atom": 0.65, "unenhanced_sommerfeld_coefficient_mJ_per_K2_per_mol_of_atoms": 1.53, "density_g_per_cm3": 12.62, "volume_Å3_per_atom": 16.08, "magnetic_order": "none", "formation_energy_with_spin_orbit_eV_per_atom": -0.167, "band_gap_with_spin_orbit_eV": 0.0, "states_at_fermi_level_with_spin_orbit_per_eV_per_atom": 0.63, "dimensions_of_bonding": 3, "is_polar": false, "nearest_neighbours_Å": {"V–Mo": 2.7, "Ta–Mo": 2.77}, "neighbours": {"Ta1": "8 Mo at 2.77 Å and 6 Ta (4 at 3.18 and 2 at 3.23 Å)", "Ta2": "8 Mo (4 at 2.77 and 4 at 2.78 Å), 1 V at 3.12 Å and 5 Ta (4 at 3.18 and 1 at 3.23 Å)", "V": "8 Mo at 2.70 Å, 2 Ta at 3.12 Å and 4 V at 3.18 Å", "Mo1": "8 Ta at 2.77 Å and 6 Mo (4 at 3.18, 1 at 3.24 and 1 at 3.25 Å)", "Mo2": "4 V at 2.70 Å, 4 Ta at 2.78 Å and 6 Mo (1 at 2.99, 4 at 3.18 and 1 at 3.24 Å)"}, "lowest_mixture_of_other_formulas": [{"formula": "Ta2Mo3", "space_group": "I4/mmm", "share_of_atoms": 0.745, "formation_energy_eV_per_atom": -0.199, "structure_is_from": "Alexandria"}, {"formula": "Ta2V3Mo", "space_group": "R-3m", "share_of_atoms": 0.231, "formation_energy_eV_per_atom": -0.18, "structure_is_from": "Alexandria"}, {"formula": "V2Mo3", "space_group": "R-3m", "share_of_atoms": 0.024, "formation_energy_eV_per_atom": -0.137, "structure_is_from": "Alexandria"}], "energy_above_that_mixture_meV_per_atom": 34}, "notes_on_the_results": {"notes": ["The relaxed crystal is itself among the listed phases, one from Alexandria.", "No lower state came from starting with parallel or opposed spins."]}, "run_times": {"relaxation_and_ground_state": ["The learned potential PET-OMat, first guess at the structure, which DFT may not use (8 atoms): 6 s on 4 vCPUs (AMD EPYC).", "r²SCAN single point, 9 runs: from 8 s (8 atoms, 256 k-points, light settings) to 26 s (16 atoms, 128 k-points, spin-polarised, light settings) on 4 vCPUs (AMD EPYC), summing to 2.5 min.", "r²SCAN single point (16 atoms, 128 k-points, spin-polarised, light settings): 12 s on 16 vCPUs (AMD EPYC).", "r²SCAN relaxation (8 atoms, 288 k-points, 5 steps): 19 s on 4 vCPUs (AMD EPYC).", "r²SCAN relaxation (8 atoms, 676 k-points, 4 steps): 11 s on 16 vCPUs (AMD EPYC).", "r²SCAN single point with band energies (8 atoms, 324 k-points, bands at 198 k-points): 8 s on 16 vCPUs (AMD EPYC).", "r²SCAN single point with density of states (8 atoms, 243 k-points, 1,944-point k-mesh for the density of states): 17 s on 4 vCPUs (AMD EPYC).", "r²SCAN+SOC single point with density of states (8 atoms, 243 k-points, 1,944-point k-mesh for the density of states): 26 s on 16 vCPUs (AMD EPYC).", "Together these used 28 vCPU-minutes."]}}